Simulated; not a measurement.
{"formula": "Ba2GeSb4S10", "space_group": "P4_2/mbc", "property": "point defect", "of": {"defect": "S vacancy", "site": ["S", "16i", 0.021, 0.3185, 0.1335]}, "method": {"name": "r²SCAN+rVV10 supercell at one k-point, searched from several starting structures in PBEsol, corrected for its size, and set against HSE06's band edges", "program": "VASP 6.6.1, with our DFT code for the band edges and the permittivity, and pydefect 0.10.1 for the correction", "known_error": "Seven anion vacancies' levels were 0.6 eV from measured ones on average; formation energies were 0.5 eV off for Schottky and Frenkel pairs, nearly all in halides, and a like calculation of neutral oxygen vacancies was 0.8 eV off."}, "notes": ["Charges from +2 to 0 were calculated, in a supercell of 68 atoms whose images lie 11.4 Å apart. There, at one mean-value k-point, away from Γ, VASP relaxed nine defect structures with PBEsol, and then, with r²SCAN+rVV10, the best at each charge that the defect held. A relaxation stops, often at its first step in the second functional, once it is predicted to gain under 4 meV more in the first or 8 meV in the second, and that gain is counted. One that runs out of steps may have up to 50 meV left. The size correction (after Kumagai and Oba) uses a static permittivity of 18 to 26 by axis. Of three sites it is on the one that is lowest at a charge of +2, by 0.07 and 0.19 eV in PBEsol. Its other charges were started only there, and on another site its levels may differ.", "The remaining notes are on the crystal's structure and ground state.", "The gap in r²SCAN+rVV10 is typically 20 to 30% too narrow, by our tests."], "caution": "Some of these results are doubtful; see the notes after them.", "values": {"host_band_gap_eV": 1.85, "stable_charges": [2, 0], "further_charges_may_be_stable": true, "transition_levels": [{"charges": "+2/0", "above_valence_band_eV": 0.61, "below_conduction_band_eV": 1.25}], "formation_energy_with_fermi_level_at_valence_band_top_eV": {"+2": -0.4, "+1": 0.27, "0": 0.82}, "formation_energy_with_fermi_level_in_mid_gap_eV": 0.82, "growth_for_these_energies": {"favours_the_defect": "most", "chemical_potentials_from_elements_at_0_K_eV": {"S": -0.57}, "in_equilibrium_with": ["elemental Sb", "solid Ba₂GeS₄ (structure by analogy)"]}, "opposite_growth": {"chemical_potentials_from_elements_at_0_K_eV": {"S": 0.0}, "in_equilibrium_with": ["elemental S"], "adds_to_formation_energy_eV": 0.57}, "capture_of_a_carrier": {"charge_before": 2, "captures": "electron", "zero_phonon_line_eV": 1.18, "relaxation_energy_eV": 0.66, "mean_phonon_energy_meV": 21, "huang_rhys_factor": 31.0, "classical_barrier_to_nonradiative_capture_eV": 0.1, "emission_peak_if_radiative_eV": 0.52, "emission_width_at_300_K_eV": 0.45}}, "structure": {"cell": {"a": 11.393, "c": 13.569}, "sites": [["Ba", "8g", 0.2334, 0.7334, 0.25], ["Ge", "4b", 0, 0, 0.25], ["Sb", "8h", 0.039, 0.845, 0], ["Sb", "8h", 0.1309, 0.4126, 0], ["S", "8h", 0.2306, 0.7437, 0], ["S", "16i", 0.0192, 0.1531, 0.3492], ["S", "16i", 0.021, 0.3185, 0.1335]], "relaxed_in": "r²SCAN+rVV10", "starting_structure": "a measured one from the Crystallography Open Database"}, "ground_state": {"method": "r²SCAN+rVV10", "program": "our DFT code", "energy_above_hull_meV_per_atom": 0, "magnetic_order": "none"}, "notes_on_the_results": {"notes": ["Aligned by the mean electrostatic potential, HSE06's valence-band top lies 0.27 eV below r²SCAN+rVV10's, and its conduction-band bottom 0.18 eV above r²SCAN+rVV10's, whose gap is 1.41 eV with the supercell's settings. These values leave out spin–orbit coupling, which hardly changes the ground state's gap. Unless it is said below, a deep level stays put while those edges move, so its depth changes by that edge's shift.", "The level (+2/0) takes more than one electron at once, but there the charge +1 lies 0.07 eV higher, so near that a negative U isn't shown.", "At a charge of +2, its 2 nearest Sb (at first 2.45 to 2.69 Å away) move by 0.3 to 0.6 Å outwards. At a charge of 0, its 2 nearest Sb (at first 2.45 to 2.69 Å away) move by up to 0.5 Å inwards.", "At a charge of +2 the defect can capture an electron from the conduction-band bottom, which frees 1.18 eV. The atoms then move, by 6.0 amu^½ Å in mass-weighted distance, and give 0.66 eV to phonons, so the emission peaks at 0.52 eV. Of that relaxation, 0.12 eV is the correction for the cell's size, mostly for the ions' polarisation beyond it. The motion and its forces are only those within the cell. By the forces that set off that motion, the phonons' mean energy is 21 meV, and so the Huang–Rhys factor is 31. That makes the band 0.28 eV wide at half its height in the cold, and 0.45 eV at 300 K. The two states' parabolas cross 0.10 eV up, which is the classical barrier to capture without light. Any error in HSE06's gap passes into these energies. This capture is at the level (+2/+1), 0.68 eV above the valence-band top and 1.18 eV below the conduction-band bottom. That isn't among the levels above, since the state at a charge of +1 misses being stable by 0.07 eV where it comes nearest. In that state, with one unpaired electron and 56% of the atoms' spin on one Sb, its 2 nearest Sb (at first 2.45 to 2.69 Å away) move about 0.25 Å outwards. Stiff modes rule the phonons' mean energy, so the Huang–Rhys factor is a lower bound. The electron is taken from its band's edge, though by this method it first traps itself in this crystal, by perhaps 0.22 eV, which would lower the zero-phonon line by as much. In our tests in GaN, this method's emission peaks were 0.15 to 0.9 eV too low.", "No run was made at a negative charge, since the search stops where PBEsol shows no level of the defect's own for more electrons, so such a state isn't ruled out.", "A separate search, for the crystal's doping limits, found this defect lower, with a formation energy at the valence-band top of 3.72 eV at a charge of −2, though perhaps on another site. So a stable charge or a level may be missing or wrong here.", "With the Fermi level less than 0.20 eV above the valence-band top its energy is below zero, so it would form until it had pushed the Fermi level back."]}, "run_times": {"this_property": ["Our DFT code, r²SCAN single point, 2 runs (68 atoms): 13 s (8 k-points) and 27 s (36 k-points) on 16 vCPUs (AMD EPYC).", "Our DFT code, r²SCAN single point with band energies, 3 runs (68 atoms): from 19 s (8 k-points, bands at 3 k-points) to 44 s (8 k-points, bands at 21 k-points) on 16 vCPUs (AMD EPYC), summing to 94 s.", "Our DFT code, HSE06 single point (68 atoms, 2 k-points): 6.5 min on 32 vCPUs (AMD EPYC).", "Our DFT code, r²SCAN DFPT Γ-point phonons, permittivity and Born charges with their ground state (68 atoms, 3×3×3 k-mesh, further k-points of its own for the field's response): 12 min on 16 vCPUs (AMD EPYC).", "pydefect, finite-size charge corrections, 10 runs: 2 to 3 s each on 4 vCPUs, summing to 26 s.", "Its runs, timed or not, include those on the perfect crystal, and any on an element, but not those behind its hull of competing phases."]}}